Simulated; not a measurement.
{"material": "amorphous Hf₅₄La₂₈Mg₁₈ oxide", "family": "amorphous high-κ oxides", "design": {"base": "Hf", "second": "La", "second_percent": 28, "third": "Mg", "third_percent": 18, "fourth": null, "fourth_percent": 0, "nitrogen": 0}, "nominal_atomic_percent": {"Hf": 20.15, "La": 10.45, "Mg": 6.72, "O": 62.69}, "method": "One cell of this glass, which learned potentials quenched from the melt and DFT then relaxed. One cell's values scatter about the glass's. Springs kept the hot anions from pairing. So fast a quench leaves more disorder than a real glass has, and the composition may really crystallise or unmix. VASP then calculated the cells in r²SCAN+rVV10 at one k-point, without spin. A cell counts as relaxed if no force is over 0.15 eV/Å. A learned potential proposes how the ions follow a strain or a field, and directions in which it slides are pinned. That can leave one cell's modulus a fifth too high. The moduli are Voigt's averages, an upper bound. Neighbours are counted within 1.32 times the cation's usual distance to its three nearest anions, and their means are over the cations. The mean bond length averages each kind of bond's median. The formation energy is from the elements' crystals and molecules, whose runs had their own cutoff and k-meshes, with no correction. The electrons' responses are plain r²SCAN's. The spectrum is of independent electrons on a finer mesh, with the empty bands raised by HSE06's shift. Tauc's line is fitted where α is 30,000 to 200,000 per cm, and no gap is given where it ends well below the cells' lowest transitions. The index is at 633 nm, from ε∞ in a finite field, with that spectrum's dispersion.", "check_against_measurements": {"summary": "Against measurements on dense films and bulk glasses of oxides and oxynitrides, this method's mean error, and its root-mean-square error in a change, were: density 1% low and 5% (45 cases); Young's modulus 18% low and 21% (29 cases); index 1% high and 3% (34 cases); dielectric constant κ 3% low and 37% (76 cases); Tauc gap 13% low and 23% (31 cases, and 1 with no value). Over amorphous materials of all sorts, they were 1% high and 2% for 50 bond lengths, and 1% high and 13% for 53 coordination numbers. No formation energy or thermal conductivity was compared.", "properties": {"density": {"bar": "met", "least_change_taken_as_resolved": "12%"}, "Young's modulus": {"bar": "missed, with an error in a change of 21% (23% among films), against a bar of 11% and 64% for predicting no change", "least_change_taken_as_resolved": "26%"}, "refractive index": {"bar": "missed, with an error in a change of 4.1% among films, against a bar of 3.5% and 19% for predicting no change", "least_change_taken_as_resolved": "7%"}, "dielectric constant κ": {"bar": "missed, with an error in a change of 37% (45% among films), against a bar of 15% and 90% for predicting no change", "least_change_taken_as_resolved": "57%"}, "Tauc gap": {"bar": "missed, with an error in a change of 23%, against a bar of 9% and 39% for predicting no change", "least_change_taken_as_resolved": "26%"}, "mean bond length": {"bar": "missed, with an error in a change of 2.7% among films, against a bar of 2% and 22% for predicting no change", "least_change_taken_as_resolved": "4%"}, "mean coordination number": {"bar": "missed, with an error in a change of 13% (15% among films), against a bar of 10% and 69% for predicting no change", "least_change_taken_as_resolved": "17%"}}}, "atoms_in_the_cell": {"Hf": 20, "La": 10, "Mg": 6, "O": 61}, "density_g_per_cm3": 7.936, "youngs_modulus_gpa": 128.716, "mean_coordination": 6.472, "mean_bond_length_angstrom": 2.238, "formation_energy_ev_per_atom": -3.653, "static_dielectric_constant": 19.882, "refractive_index": 2.051, "tauc_gap_ev": 5.441, "bulk_modulus_gpa": 116.878, "shear_modulus_gpa": 48.887, "electronic_dielectric_constant": 4.091, "hse06_gap_between_levels_at_gamma_ev": 5.169, "failures": [], "structure_from_the_learned_potential": {"cubic_cell_side_angstrom": 10.878, "positions_angstrom": {"Hf": [[0.003, 7.385, 10.677], [2.002, 1.825, 1.355], [7.393, 3.243, 10.632], [0.278, 4.435, 6.281], [3.95, 1.922, 9.924], [5.263, 7.666, 5.591], [5.354, 7.995, 8.918], [9.7, 1.164, 10.483], [7.738, 6.965, 0.032], [10.161, 10.063, 2.127], [2.083, 5.046, 10.059], [5.507, 4.861, 8.374], [1.579, 1.38, 7.848], [9.564, 4.872, 9.08], [10.594, 7.66, 4.527], [10.53, 9.574, 7.382], [4.872, 7.2, 1.226], [4.05, 10.398, 6.989], [3.943, 2.717, 5.751], [7.484, 7.465, 3.234]], "La": [[7.776, 4.447, 5.422], [0.483, 1.857, 4.336], [2.423, 9.638, 10.07], [6.487, 10.482, 0.363], [2.162, 6.968, 7.219], [2.604, 5.205, 3.665], [6.65, 1.585, 7.73], [4.497, 10.644, 3.308], [9.816, 4.735, 2.243], [8.045, 10.604, 4.888]], "Mg": [[5.769, 4.313, 2.575], [7.73, 2.021, 2.48], [7.782, 8.78, 7.624], [1.817, 8.233, 2.321], [1.713, 10.071, 5.184], [9.591, 1.433, 7.281]], "O": [[3.586, 5.459, 8.756], [8.379, 4.993, 0.116], [9.234, 6.911, 9.455], [8.502, 10.585, 7.448], [5.49, 3.701, 6.737], [9.6, 2.857, 9.272], [5.523, 3.105, 9.513], [3.753, 8.446, 2.358], [2.829, 3.403, 0.082], [4.772, 0.271, 8.913], [2.357, 0.862, 3.062], [2.115, 6.931, 10.733], [9.027, 8.926, 3.452], [9.477, 0.736, 3.292], [2.606, 0.996, 5.874], [9.212, 8.395, 6.292], [10.65, 0.431, 8.741], [0.884, 8.562, 6.09], [1.169, 3.322, 2.409], [5.888, 6.634, 7.383], [0.261, 2.507, 6.882], [0.111, 5.282, 10.775], [8.966, 2.525, 0.986], [7.171, 8.616, 9.525], [2.082, 10.344, 7.744], [0.78, 6.701, 2.939], [3.291, 2.447, 7.981], [8.921, 10.375, 0.562], [3.629, 6.587, 5.42], [5.88, 9.173, 7.081], [3.629, 8.542, 8.101], [7.716, 3.79, 3.311], [0.705, 9.005, 0.88], [4.126, 5.527, 1.943], [4.505, 3.404, 4.008], [5.194, 0.93, 5.958], [6.387, 6.348, 4.581], [6.688, 6.113, 1.859], [10.247, 3.868, 4.591], [3.721, 9.361, 5.3], [9.327, 7.367, 1.198], [9.039, 6.361, 3.989], [7.472, 4.42, 8.721], [10.778, 0.122, 5.961], [3.9, 0.802, 0.781], [6.63, 0.388, 2.739], [6.682, 8.403, 1.407], [2.005, 1.194, 9.896], [7.611, 1.273, 9.936], [4.557, 8.722, 10.638], [0.795, 6.159, 5.46], [5.759, 6.373, 10.17], [6.335, 8.878, 4.264], [6.236, 2.904, 1.248], [8.149, 2.053, 6.09], [2.206, 3.77, 5.55], [0.88, 5.026, 8.348], [0.738, 9.345, 3.578], [9.43, 5.038, 7.069], [0.51, 8.413, 8.948], [0.292, 0.825, 1.057]]}}, "structure_relaxed_by_dft": {"cubic_cell_side_angstrom": 10.836, "positions_angstrom": {"Hf": [[0.011, 7.357, 10.663], [2.006, 1.829, 1.346], [7.378, 3.233, 10.576], [0.265, 4.423, 6.25], [3.953, 1.923, 9.886], [5.23, 7.628, 5.567], [5.333, 7.973, 8.887], [9.67, 1.148, 10.454], [7.706, 6.952, 0.039], [10.121, 10.019, 2.126], [2.097, 5.036, 10.039], [5.494, 4.855, 8.334], [1.568, 1.38, 7.823], [9.538, 4.868, 9.038], [10.536, 7.629, 4.518], [10.479, 9.538, 7.373], [4.841, 7.157, 1.211], [4.025, 10.359, 6.964], [3.933, 2.704, 5.72], [7.446, 7.437, 3.218]], "La": [[7.732, 4.439, 5.382], [0.493, 1.84, 4.331], [2.41, 9.61, 10.047], [6.443, 10.46, 0.362], [2.139, 6.94, 7.206], [2.585, 5.179, 3.654], [6.62, 1.572, 7.681], [4.481, 10.599, 3.316], [9.789, 4.716, 2.237], [8.001, 10.567, 4.878]], "Mg": [[5.732, 4.277, 2.533], [7.706, 2.011, 2.478], [7.744, 8.729, 7.591], [1.816, 8.195, 2.328], [1.703, 10.015, 5.179], [9.548, 1.439, 7.271]], "O": [[3.578, 5.451, 8.717], [8.353, 4.984, 0.114], [9.203, 6.901, 9.418], [8.464, 10.541, 7.438], [5.475, 3.693, 6.691], [9.578, 2.855, 9.252], [5.514, 3.107, 9.467], [3.749, 8.394, 2.377], [2.843, 3.392, 0.083], [4.77, 0.258, 8.879], [2.358, 0.873, 3.058], [2.136, 6.929, 10.706], [8.992, 8.885, 3.44], [9.441, 0.74, 3.284], [2.591, 0.985, 5.864], [9.153, 8.367, 6.241], [10.615, 0.425, 8.714], [0.856, 8.522, 6.081], [1.158, 3.33, 2.384], [5.9, 6.62, 7.341], [0.25, 2.511, 6.868], [0.131, 5.262, 10.733], [8.939, 2.512, 0.987], [7.147, 8.593, 9.493], [2.058, 10.295, 7.723], [0.753, 6.662, 2.893], [3.31, 2.426, 7.941], [8.888, 10.321, 0.556], [3.609, 6.532, 5.417], [5.85, 9.151, 7.05], [3.609, 8.51, 8.064], [7.664, 3.789, 3.271], [0.719, 8.981, 0.886], [4.075, 5.475, 1.888], [4.478, 3.39, 3.97], [5.174, 0.908, 5.881], [6.329, 6.311, 4.533], [6.641, 6.083, 1.84], [10.197, 3.849, 4.564], [3.685, 9.301, 5.287], [9.288, 7.352, 1.213], [8.988, 6.329, 3.993], [7.456, 4.397, 8.679], [10.739, 0.124, 5.953], [3.887, 0.772, 0.767], [6.61, 0.383, 2.741], [6.651, 8.37, 1.396], [1.99, 1.219, 9.865], [7.594, 1.264, 9.875], [4.537, 8.696, 10.604], [0.805, 6.133, 5.415], [5.74, 6.341, 10.115], [6.31, 8.849, 4.258], [6.197, 2.847, 1.217], [8.121, 2.047, 6.057], [2.187, 3.736, 5.521], [0.886, 5.005, 8.316], [0.735, 9.307, 3.573], [9.385, 5.047, 7.032], [0.513, 8.384, 8.935], [0.304, 0.81, 1.065]]}}, "run_times": ["melt and quench on the learned potential PET-MAD-S 1.6 (with VASP's single points, to correct its pressure), 6 runs (97 to 104 atoms): 7,491 to 9,339 s each on 4 vCPUs (AMD EPYC).", "r²SCAN+rVV10 relaxation in VASP, 6 runs (97 to 104 atoms): 344 to 1,194 s each on 16 vCPUs (AMD EPYC, Intel Xeon).", "r²SCAN response to a field in VASP, 4 runs (97 to 104 atoms): 2,449 to 3,075 s each on 16 vCPUs (AMD EPYC).", "r²SCAN+rVV10 force constants in VASP, 4 runs (97 to 104 atoms): 813 to 1,900 s each on 16 vCPUs (AMD EPYC, Intel Xeon).", "r²SCAN+rVV10 elastic constants in VASP, 6 runs (97 to 104 atoms): 991 to 3,153 s each on 16 vCPUs (AMD EPYC, Intel Xeon).", "HSE06 levels in VASP, 4 runs (97 to 104 atoms): 376 to 604 s each on 16 vCPUs (AMD EPYC).", "r²SCAN optical spectrum in VASP, 4 runs (97 to 104 atoms): 721 to 1,415 s each on 16 vCPUs (AMD EPYC, Intel Xeon)."]}